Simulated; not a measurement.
{"formula": "SrCa2F", "space_group": "Fd-3m", "property": "relaxed structure and formation energy", "method": {"name": "r²SCAN+rVV10", "program": "dft"}, "notes": ["A learned potential took the relaxation's first steps, and DFT finished it. No distortion of lower symmetry was looked for, except any that an order of spins or orbitals brings, so the crystal may be unstable against one.", "The hull is built from a list of measured and predicted phases of these elements, in the same method. Most of those were relaxed by a learned potential and then loosely by DFT, which in a few left the potential's cell as it was.", "The states at the Fermi level are averaged over about 0.1 eV.", "The formation energy is relative to fcc Sr (ferromagnetic in r²SCAN+rVV10, unlike the real metal; the moments lower that metal by about 8 meV per Sr atom), fcc Ca and F₂ molecules.", "Our list of phases has no other structure of this formula, so none was compared."], "structure": {"origin_choice": 2, "cell": {"a": 10.522}, "sites": [["Sr", "8a", 0.125, 0.125, 0.125], ["Ca", "16d", 0.5, 0.5, 0.5], ["F", "8b", 0.375, 0.375, 0.375]], "relaxed_in": "r²SCAN+rVV10", "before_relaxation": {"source": "a calculated one from the Alexandria database", "space_group": "Fd-3m", "origin_choice": 2, "cell": {"a": 10.591}, "sites": [["Sr", "8a", 0.125, 0.125, 0.125], ["Ca", "16d", 0.5, 0.5, 0.5], ["F", "8b", 0.375, 0.375, 0.375]]}}, "values": {"formation_energy_eV_per_atom": -1.524, "energy_above_hull_meV_per_atom": 85, "cohesive_energy_eV_per_atom": 3.34, "band_gap_eV": 0.0, "states_at_fermi_level_per_eV_per_atom": 0.41, "unenhanced_sommerfeld_coefficient_mJ_per_K2_per_mol_of_atoms": 0.97, "density_g_per_cm3": 2.13, "volume_Å3_per_atom": 36.4, "magnetic_order": "none", "dimensions_of_bonding": 3, "is_polar": false, "nearest_neighbours_Å": {"Ca–F": 2.28, "Sr–Ca": 4.36}, "neighbours": {"Sr": "12 Ca at 4.36 Å and 4 Sr at 4.56 Å", "Ca": "2 F at 2.28 Å (180° apart), 6 Ca at 3.72 Å and 6 Sr at 4.36 Å", "F": "4 Ca at 2.28 Å [FCa₄ tetrahedron]"}, "lowest_mixture_of_other_formulas": [{"formula": "CaF2", "space_group": "Fm-3m", "share_of_atoms": 0.375, "formation_energy_eV_per_atom": -4.289, "structure_is_from": "the Materials Project"}, {"formula": "Ca", "share_of_atoms": 0.375}, {"formula": "Sr", "share_of_atoms": 0.25}], "energy_above_that_mixture_meV_per_atom": 85}, "notes_on_the_results": {"notes": ["No lower state came from starting with parallel or opposed spins."], "on_the_method": {"known_error": "On compounds with a large volume per atom in our tests, it missed measured formation enthalpies by 0.06 eV per atom and volumes by 1.7% on average. Its competing phases and elements may have used any of our builds. Put on one zero, their energies agreed within 0.13 meV per atom in nine of ten, but about one magnetic run in fifty ended in another state."}}, "run_times": {"relaxation_and_ground_state": ["The learned potential PET-MAD, first guess at the structure, which DFT may not use (8 atoms): 10 s on 4 vCPUs (Intel Xeon).", "r²SCAN+rVV10 single point, 6 runs (8 atoms): from 3 s (5×5×5 k-mesh, light settings) to 19 s (3×3×3 k-mesh, spin-polarised) on 4 vCPUs, summing to 41 s.", "r²SCAN+rVV10 single point, 2 runs (16 atoms, 64 k-points, spin-polarised, light settings): 5 to 16 s each on 16 vCPUs.", "r²SCAN+rVV10 relaxation (8 atoms, 5×5×5 k-mesh, 4 steps): 20 s on 4 vCPUs (Intel Xeon).", "r²SCAN+rVV10 relaxation (8 atoms, 7×7×7 k-mesh, 2 steps): 11 s on 16 vCPUs (Intel Xeon).", "r²SCAN+rVV10 single point with band energies (8 atoms, 6×6×6 k-mesh, bands at 47 k-points): 10 s on 4 vCPUs (AMD EPYC).", "Together these used 14 vCPU-minutes."]}}